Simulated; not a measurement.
{"formula": "TlScSb2O8", "space_group": "Cmmm", "property": "refractive index and optical absorption", "method": {"name": "r²SCAN by independent particles, moved to HSE06's gap, without excitons, local fields, phonons or spin–orbit coupling", "program": "dft", "known_error": "In our tests on 54 crystals with direct gaps over 1.2 eV, it missed the refractive index measured below the gap by 3% on average, while Abbe numbers were about a quarter too high, and absorption near the edge was often only half the measured."}, "notes": ["If p, d or f levels of Tl and Sb form a band edge, spin–orbit coupling mixes them, which can brighten a weak or forbidden transition, though not one that parity forbids, and can shrink the spread between polarisations.", "The onsets share the error of HSE06's gap. In our tests on 31 oxides and halides of Zn, Cd, Ga, In, Ge, Sn or Sb, HSE06's gap was nearly always narrower than the measured one, by 0.55 eV on average.", "The remaining notes are on the crystal's structure and ground state.", "The gap in r²SCAN is typically 20 to 30% too narrow, by our tests."], "values": {"refractive_index_at_long_wavelengths": 2.03, "electronic_permittivity": 4.12, "refractive_index_at_589_nm": 2.09, "refractive_index_at_589_nm_by_polarisation": {"along a": 2.09, "along b": 2.02, "along c": 2.15}, "birefringence_at_long_wavelengths": 0.131, "birefringence_at_589_nm": 0.13, "abbe_number": null, "onset_of_direct_absorption_at_1_per_μm_eV": 3.49, "onset_above_band_gap_eV": 0.76, "onset_of_direct_absorption_at_10_per_μm_eV": 4.26, "direct_absorption_at_589_nm_per_μm": 0, "efficiency_of_an_ideal_solar_cell_0.5_μm_thick_by_direct_absorption_percent": 1.2}, "structure": {"cell": {"a": 6.728, "b": 7.022, "c": 6.358}, "sites": [["Tl", "2a", 0, 0, 0], ["Sc", "2d", 0, 0, 0.5], ["Sb", "4l", 0, 0.5, 0.2537], ["O", "4i", 0, 0.3229, 0], ["O", "4j", 0, 0.3134, 0.5], ["O", "8o", 0.211, 0, 0.2646]], "relaxed_in": "r²SCAN", "starting_structure": "a calculated one from the Alexandria database"}, "ground_state": {"method": "r²SCAN", "program": "dft", "energy_above_hull_meV_per_atom": 36, "magnetic_order": "none"}, "notes_on_the_results": {"notes": ["Every transition is moved up by 1.05 eV, which makes the least direct gap 2.75 eV, as in HSE06. That is also its band gap, to within 0.02 eV.", "The transition across r²SCAN's least direct gap, at Γ, is forbidden or nearly so: its Kane energy 2|p|²/m is under 0.01 eV. The first transition at that point whose mean Kane energy is 1 eV or more lies 0.72 eV higher.", "Direct absorption that is under 1 per μm, but can still matter in a thick piece, begins at the least direct gap of 2.75 eV.", "Some polarisation reaches 1 per μm at 3.46 eV, and at 3.90 eV all of them do, a spread of 0.44 eV. By axis, it is first reached at 3.46 eV along a, 3.47 eV along b and 3.90 eV along c.", "Up to 10 eV, the mean ε₂, smoothed by 0.1 eV, has peaks of 3.9 at 7.5 eV and 3.5 at 8.6 eV.", "The mean index rises by 0.0454 from 656 to 486 nm, for an Abbe number of 24.0, which doesn't count, since the crystal absorbs at or near those wavelengths.", "Sunlight (AM1.5G) offers 3.7 mA/cm² above the band gap of 2.74 eV, of which a film 500 nm thick on a mirror, with no reflection at its front, absorbs 0.6. With only the radiative loss of a perfect absorber with that gap, a film's efficiency would be 1.2%."]}, "run_times": {"this_property": ["HSE06 single point with band energies (12 atoms, 64 k-points, bands at 1 k-point): 25 s on 16 vCPUs (Intel Xeon).", "r²SCAN single point with independent-particle optics (12 atoms, 108 k-points, 90 bands, k·p interpolation between the k-points): 78 s on 4 vCPUs (Intel Xeon).", "r²SCAN single point with independent-particle optics (12 atoms, 108 k-points, 1 k-point for the optics, 23 empty bands): 22 s on 4 vCPUs (Intel Xeon).", "Together these used 13 vCPU-minutes."]}}